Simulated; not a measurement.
{"formula": "Ti4C3P", "space_group": "P6_3/mmc", "property": "Bader charges", "method": {"name": "r²SCAN, with Bader's analysis of the density", "program": "our DFT code", "known_error": "In our tests on over 100 crystals, our DFT code's and VASP's mean charges of an element differed by 0.01 e in the median, and by about 0.3 e at most, in perchlorates, where our DFT code's match a calculation with all the electrons."}, "notes": ["Sites are numbered by element in the order of the structure's list, and are given only where an element's atoms differ by 0.05 e or more.", "A Bader charge is not an oxidation state: in a salt it's usually smaller, and in an alloy it also counts how the atoms share the space.", "Our own script averages the atoms' charges, and gives any maximum of the density on a bond between two like atoms of a non-metal or metalloid to those atoms.", "Electrons between the atoms, as in an electride, count as an atom's unless the density has a maximum there."], "values": {"mean_charges_e": {"Ti": 1.72, "C": -1.87, "P": -1.27}, "charges_of_unlike_sites_e": {"Ti1": 1.66, "Ti2": 1.77}, "mean_basin_volumes_Å3": {"Ti": 8.2, "C": 13.0, "P": 18.9}}, "structure": {"cell": {"a": 3.132, "c": 21.348}, "sites": [["Ti", "4e", 0, 0, 0.1687], ["Ti", "4f", "1/3", "2/3", 0.0562], ["C", "2a", 0, 0, 0], ["C", "4f", "1/3", "2/3", 0.6174], ["P", "2c", "1/3", "2/3", 0.25]], "relaxed_in": "r²SCAN", "starting_structure": "a calculated one from the Open Quantum Materials Database"}, "ground_state": {"method": "r²SCAN", "program": "our DFT code", "energy_above_hull_meV_per_atom": 2, "magnetic_order": "none"}, "run_times": {"this_property": ["Our DFT code, r²SCAN single point with Bader charges (16 atoms, 768 k-points): 25 s on 4 vCPUs (AMD EPYC)."]}}